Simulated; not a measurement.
{"formula": "Ca(N3)2", "space_group": "Fddd", "property": "surface energy and band edges", "of": {"face": "(0 1 0)", "termination": "2 N, with CaN2 at 0.76 Å beneath it as cut"}, "method": {"name": "r²SCAN on a slab, with HSE06 for the band edges that are marked so", "program": "dft", "known_error": "In our tests on ten faces, ionisation energies were on average 0.4 eV off in HSE06 and 0.8 in r²SCAN, and up to 1.1 and 1.7 too low (MgO), and seven faces' affinities 0.3 and 0.4 eV off on average, and up to 0.9 and 1.2; the surface energy is untested."}, "notes": ["The band edges are the crystal's own, and leave out the face's states in the gap.", "The cut breaks 12.0 Ca–N (2.53 Å) bonds per nm², for the two new faces together.", "The slab is bare and stoichiometric. A learned potential (PET-OMat) chose its cut and starting positions, from which r²SCAN relaxed it, with its middle held. A reconstruction may have been missed.", "The remaining notes are on the crystal's structure and ground state.", "r²SCAN makes azides too stable beside N₂. So an azide can seem stable though the real one would release energy by giving off N₂.", "The gap in r²SCAN is typically 20 to 30% too narrow, by our tests."], "caution": "The crystal's structure or ground state is in some doubt; see the notes after the results.", "structure": {"origin_choice": 2, "cell": {"a": 5.909, "b": 11.049, "c": 11.28}, "sites": [["Ca", "8a", 0.125, 0.125, 0.125], ["N", "16g", 0.125, 0.125, 0.4994], ["N", "32h", 0.0261, 0.3065, 0.9986]], "relaxed_in": "r²SCAN", "starting_structure": "a calculated one from the Materials Project", "slab": {"atoms": 42, "thickness_A": 16.6, "surface_cell": {"a": 5.91, "b": 6.37, "gamma": 62.4}}}, "values": {"surface_energy_J_per_m2": 0.41, "ionisation_energy_eV": 6.4, "electron_affinity_eV": 2.5, "ionisation_energy_hse06_eV": 6.91, "electron_affinity_hse06_eV": 2.14, "gap_at_face_eV": 3.45, "filled_surface_states_above_valence_top_eV": 0.45, "tensile_surface_stress_averaged_over_directions_N_per_m": 0.0, "outer_atoms_move_out_from_slab_middle_A": {"N": -0.08}}, "ground_state": {"method": "r²SCAN", "program": "dft", "energy_above_hull_meV_per_atom": 86, "magnetic_order": "none"}, "notes_on_the_results": {"notes": ["The remaining notes are on the crystal's structure and ground state.", "Learned potentials relaxed some other structures of this formula and put them higher, and DFT didn't calculate them, so one may still be lower."]}, "run_times": {"this_property": ["The learned potential PET-OMat, first guess at the structure, which DFT may not use (14 atoms): 9 s on 4 vCPUs (AMD EPYC).", "The learned potential PET-OMat, screening and relaxations of candidate slabs, 3 runs (at most 128 atoms): from 2.0 min (1 face) to 6.8 min (13 faces) on 16 vCPUs, summing to 11 min.", "r²SCAN relaxation in a fixed cell (42 atoms, 9 k-points, cell with vacuum, 6 steps): 57 s on 4 vCPUs (Intel Xeon Platinum 8488C).", "r²SCAN relaxation in a fixed cell, 5 runs (9 k-points, cell with vacuum): from 11 s (28 atoms, 6 steps) to 18 s (42 atoms, 6 steps) on 16 vCPUs (AMD EPYC), summing to 71 s.", "r²SCAN single point, 9 runs: from 6 s (14 atoms, 80 k-points) to 20 s (42 atoms, 12 k-points, cell with vacuum) on 4 vCPUs, summing to 2.0 min.", "r²SCAN single point, 3 runs (cell with vacuum): from 18 s to 24 s (both of those: 42 atoms, 16 k-points) on 16 vCPUs (AMD EPYC), summing to 64 s.", "r²SCAN single point with band energies, 3 runs (cell with vacuum): from 24 s (42 atoms, 16 k-points, bands at 29 k-points) to 64 s (70 atoms, 12 k-points, bands at 22 k-points) on 16 vCPUs (AMD EPYC), summing to 1.9 min.", "r²SCAN single point with band energies (14 atoms, 45 k-points, bands at 1 k-point): 5 s on 4 vCPUs (AMD EPYC).", "HSE06 single point with band energies (14 atoms, 45 k-points, bands at 4 k-points): 18 s on 16 vCPUs (AMD EPYC).", "HSE06 single point, 3 runs (6 k-points, cell with vacuum): from 97 s (28 atoms) to 6.7 min (42 atoms) on 16 vCPUs (AMD EPYC), summing to 10 min.", "Together these used 7.1 vCPU-hours.", "These runs were for 3 cuts of its faces together."]}}